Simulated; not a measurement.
{"formula": "InSCl", "space_group": "P2_1/c", "property": "relaxed structure and formation energy", "method": {"name": "r²SCAN+rVV10", "program": "dft", "known_error": "On layered crystals in our tests, it missed measured formation enthalpies by 0.08 eV per atom and volumes by 1.9% on average. Its competing phases and elements may have used any of our builds. Put on one zero, their energies agreed within 0.13 meV per atom in nine of ten, but about one magnetic run in fifty ended in another state."}, "notes": ["The hull is built from a list of measured and predicted phases of these elements, in the same method. Most of those were relaxed by a learned potential and then loosely by DFT, which in a few left the potential's cell as it was.", "The formation energy is relative to fcc In, orthorhombic S₈ and Cl₂ molecules.", "The gap in r²SCAN+rVV10 is typically 20 to 30% too narrow, by our tests."], "caution": "Some of these results are doubtful; see the notes after them.", "values": {"formation_energy_eV_per_atom": -1.083, "energy_above_hull_meV_per_atom": 0, "cohesive_energy_eV_per_atom": 3.43, "band_gap_eV": 2.84, "gap_is_direct": true, "least_direct_gap_eV": 2.84, "density_g_per_cm3": 4.12, "volume_Å3_per_atom": 24.47, "magnetic_order": "none", "dimensions_of_bonding": 2, "is_polar": false, "nearest_neighbours_Å": {"In–S": 2.49, "In–Cl": 2.65}, "neighbours": {"In": "3 S (1 at 2.49, 1 at 2.51 and 1 at 2.56 Å) and 3 Cl (1 at 2.65, 1 at 2.68 and 1 at 2.93 Å) [InS₃Cl₃ octahedron, uneven bonds, angles 83 to 101°]", "S": "3 In (1 at 2.49, 1 at 2.51 and 1 at 2.56 Å)", "Cl": "3 In (1 at 2.65, 1 at 2.68 and 1 at 2.93 Å)"}, "shortest_distances_of_other_pairs_Å": {"In–In": 3.53}, "lowest_mixture_of_other_formulas": [{"formula": "In2S3", "space_group": "I4_1/amd", "share_of_atoms": 0.556, "formation_energy_eV_per_atom": -0.772, "structure_is_from": "the Materials Project"}, {"formula": "InCl3", "space_group": "C2/m", "share_of_atoms": 0.444, "formation_energy_eV_per_atom": -1.461, "structure_is_by_analogy": true}], "energy_above_that_mixture_meV_per_atom": -5}, "structure": {"cell": {"a": 6.441, "b": 7.345, "c": 6.714, "beta": 112.4}, "sites": [["In", "4e", -0.0274, 0.1265, 0.2681], ["S", "4e", 0.2346, 0.622, 0.9741], ["Cl", "4e", 0.256, 0.1225, 0.0156]], "relaxed_in": "r²SCAN+rVV10", "before_relaxation": {"source": "a calculated one, made by putting other elements into a structure from the Materials Project or the Crystallography Open Database and relaxing it with the learned potential PET-OMat", "space_group": "P2_1/c", "cell": {"a": 7.619, "b": 7.453, "c": 7.138, "beta": 114.53}, "sites": [["In", "4e", 0.0582, 0.1635, 0.3477], ["S", "4e", 0.1617, 0.6543, 0.9485], ["Cl", "4e", 0.29, 0.1433, 0.1189]]}}, "notes_on_the_results": {"notes": ["DFT reaches this structure both by itself and after a learned potential has taken the relaxation's first steps. No distortion of lower symmetry was looked for, except any that an order of spins or orbitals brings, so the crystal may be unstable against one.", "The crystal's relaxation moved far from the starting structure.", "Through its 3 S and 3 Cl, In shares edges with 6 In.", "The strongest bonds, judged by their lengths, form layers, and the shortest contact between those is Cl–Cl at 3.70 Å.", "Learned potentials relaxed some other structures of this formula and put them higher, and DFT didn't calculate them, so one may still be lower.", "No moments survive from a start with parallel spins.", "The band gap is direct, at Γ."]}, "run_times": {"relaxation_and_ground_state": ["r²SCAN+rVV10 single point, 2 runs (12 atoms, 36 k-points, spin-polarised): 10 to 15 s each on 4 vCPUs (Intel Xeon 6975P-C).", "r²SCAN+rVV10 relaxation, 3 runs (12 atoms): from 11 s (3×3×3 k-mesh, 5 steps) to 33 s (36 k-points, 7 steps) on 4 vCPUs, summing to 57 s.", "r²SCAN+rVV10 relaxation (12 atoms, 150 k-points, 2 steps): 9 s on 16 vCPUs (AMD EPYC).", "r²SCAN+rVV10 single point with band energies, 2 runs (12 atoms, 45 k-points): 9 s (bands at 5 k-points) and 30 s (bands at 98 k-points) on 4 vCPUs (Intel Xeon).", "Together these used 10 vCPU-minutes."]}}